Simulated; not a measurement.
{"material": "amorphous Sb₅₅Ge₁₃Te₃₂", "family": "selector and phase-change alloys", "design": {"base": "Sb", "second": "Te", "second_percent": 32, "third": "Ge", "third_percent": 13, "fourth": null, "fourth_percent": 0}, "nominal_atomic_percent": {"Ge": 13.0, "Sb": 55.0, "Te": 32.0}, "method": "A learned potential (a NEP) cooled 6 melts of about 100 atoms (starting temperature 1200 K) at 0.7 to 2.1 K/ps, under 0.3 GPa, and another, PET-MAD, annealed them. r²SCAN+rVV10 then relaxed each glass's atoms and volume at 0 K. The melts were cooled under a load, which was chosen to bring six trial glasses near their measured densities. So fast a quench leaves more disorder than a real glass has, and the composition may really crystallise or unmix. The cells were relaxed in r²SCAN+rVV10 at one k-point, without spin, first by VASP and then more tightly by our DFT code, which moved a cell's atoms by up to 0.12 Å. The density, the neighbours, the spectrum and HSE06's levels are our DFT code's, of the cells as it left them. The moduli, the formation energy and any dielectric constant are VASP's, of the cells as VASP had left them. A cell counts as relaxed if no force is over 0.15 eV/Å. A learned potential proposes how the ions follow a strain or a field, and directions in which it slides are pinned. That can leave one cell's modulus a fifth too high. The moduli are Voigt's averages, an upper bound. Neighbours are counted within 0.4 Å of the sum of their covalent radii but not across four-membered rings, and their means are over the atoms. The mean bond length averages each kind of bond's median. The formation energy is from the elements' crystals and molecules, whose runs had their own cutoff and k-meshes, with no correction. The electrons' responses are plain r²SCAN's. The spectrum is our DFT code's, of independent electrons on a 2×2×2 mesh, with the empty bands raised by HSE06's shift. Tauc's line is fitted where α is 100,000 to 400,000 per cm. The index is at 1550 nm, from that spectrum alone. The index leaves out the defects' absorption, below the Tauc gap or under 0.25 eV in r²SCAN. A nearly gapless cell's index can be a fifth from the others'. In plain r²SCAN the mean gap of the cells is 0.37 eV at Γ, but 0.15 eV on the spectrum's mesh, so a gap at Γ can overstate a cell's band gap.", "check_against_measurements": {"summary": "Against measurements on chalcogenide films and glasses, this method's mean error, and its root-mean-square error in a change, were: density 3% low and 4% (32 cases, and 1 with no value); Young's modulus 14% low and 20% (32 cases); index 7% high and 11% (18 cases); dielectric constant κ 4% high and 24% (8 cases, and 2 with no value); Tauc gap 22% low and 29% (27 cases). Over amorphous materials of all sorts, they were 1% high and 2% for 50 bond lengths, and 1% high and 13% for 53 coordination numbers. Between like materials the Tauc gap did no better than predicting no change. There were too few cases to judge dielectric constant κ. No formation energy or thermal conductivity was compared. The check didn't have our DFT code's relaxation, spectra and levels, so the errors with those are untested.", "properties": {"density": {"bar": "met", "least_change_taken_as_resolved": "10%"}, "Young's modulus": {"bar": "missed, with an error in a change of 20%, against a bar of 13% and 44% for predicting no change", "least_change_taken_as_resolved": "22%"}, "refractive index": {"bar": "missed, with an error in a change of 11%, against a bar of 3.5% and 22% for predicting no change", "least_change_taken_as_resolved": "13%"}, "mean bond length": {"bar": "missed, with an error in a change of 2.7% among films, against a bar of 2% and 22% for predicting no change", "least_change_taken_as_resolved": "4%"}, "mean coordination number": {"bar": "missed, with an error in a change of 13% (15% among films), against a bar of 10% and 69% for predicting no change", "least_change_taken_as_resolved": "17%"}}, "failed": {"Tauc gap, between like materials": "an error in a change of 29%, against a bar of 9% and 24% for predicting no change"}}, "density_g_per_cm3": {"mean": 5.937, "standard_error": 0.016, "cells": 6}, "youngs_modulus_gpa": null, "refractive_index": {"mean": 5.644, "standard_error": 0.074, "cells": 6}, "tauc_gap_ev": {"mean": 0.36, "standard_error": 0.028, "cells": 6}, "mean_coordination": {"mean": 2.933, "standard_error": 0.015, "cells": 6}, "mean_bond_length_angstrom": {"mean": 2.828, "standard_error": 0.004, "cells": 6}, "formation_energy_ev_per_atom": {"mean": 0.081, "standard_error": 0.002, "cells": 6}, "reuss_lower_bound_on_youngs_modulus_gpa": null, "neighbours": {"Ge": {"Ge": {"number": 0.615, "median_distance_angstrom": 2.49}, "Sb": {"number": 1.808, "median_distance_angstrom": 2.694}, "Te": {"number": 1.423, "median_distance_angstrom": 2.684}}, "Sb": {"Ge": {"number": 0.427, "median_distance_angstrom": 2.694}, "Sb": {"number": 1.824, "median_distance_angstrom": 2.918}, "Te": {"number": 0.918, "median_distance_angstrom": 2.881}}, "Te": {"Ge": {"number": 0.578, "median_distance_angstrom": 2.684}, "Sb": {"number": 1.578, "median_distance_angstrom": 2.881}}}, "spectrum": {"note": "Near and below the gap it includes the defect states that so fast a quench leaves. There one cell's transition can dominate, and so coarse a mesh can exaggerate it. Points that those lowest transitions dominate are left out.", "photon_energy_ev": [0.9, 1.4, 1.9, 2.4, 2.9, 3.4], "epsilon_2": [15.62, 21.222, 24.413, 24.032, 21.578, 18.039]}, "each_cells_hse06_gap_between_levels_at_gamma_ev": [0.679, 0.433, 0.494, 0.516, 0.411, 0.57], "hse06_shift_of_the_spectrum_ev": 0.204, "each_cells_refractive_index": [5.747, 5.364, 5.681, 5.528, 5.901, 5.639], "notes_on_the_results": {"why_null": "Values of youngs_modulus_gpa and reuss_lower_bound_on_youngs_modulus_gpa that aren't known to be sound are left out.", "remarks": ["2 of the 6 melts showed Bragg peaks at first, and ended amorphous only when cooled again, faster.", "Cell 1 gave no response to a field. The electrons didn't reach self-consistency.", "Cell 2 gave no response to a field. As VASP had left it, its gap in r²SCAN is under 0.25 eV, which is too narrow for a finite field.", "Cell 3 gave no response to a field. As VASP had left it, its gap in r²SCAN is under 0.25 eV, which is too narrow for a finite field.", "Cell 4 gave no response to a field. As VASP had left it, its Born charges missed their sum rule by over 0.1 e an atom, as a stalled run's can, and it is left out.", "HSE06's highest filled and lowest empty levels at Γ may be a defect's.", "HSE06's shift is how much further apart it puts the six levels on each side of the gap, on average, than r²SCAN does.", "Tauc's line is fitted to the cells' mean r²SCAN spectrum of independent electrons, raised by HSE06's shift, where α is 100,000 to 400,000 cm⁻¹.", "The cells that have a spectrum have a mean density of 5.937 g/cm³.", "These cells' mean spectrum absorbs at the index's wavelength (α is about 90,000 cm⁻¹), so that figure is the real part."]}, "run_times": ["melt and quench on a learned NEP in LAMMPS, and an anneal on PET-MAD-S 1.6, 6 runs (98 to 102 atoms): 704 to 917 s each on 4 vCPUs (Intel Xeon).", "r²SCAN+rVV10 relaxation in our DFT code, 6 runs (98 to 102 atoms): 71 to 161 s each on 8 vCPUs (AMD EPYC, Intel Xeon).", "r²SCAN optical spectrum and HSE06 levels in our DFT code, 6 runs (98 to 102 atoms): 114 to 186 s each on 16 vCPUs (AMD EPYC)."]}